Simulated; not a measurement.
{"formula": "Pb6Se5S", "space_group": "C2/m", "property": "Bader charges", "method": {"name": "r²SCAN+rVV10, with Bader's analysis of the density", "program": "our DFT code", "known_error": "In our tests on over 100 crystals, our DFT code's and VASP's mean charges of an element differed by 0.01 e in the median, and by about 0.3 e at most, in perchlorates, where our DFT code's match a calculation with all the electrons."}, "notes": ["A Bader charge is not an oxidation state: in a salt it's usually smaller, and in an alloy it also counts how the atoms share the space.", "Our own script averages the atoms' charges, and gives any maximum of the density on a bond between two like atoms of a non-metal or metalloid to those atoms.", "The values leave out spin–orbit coupling.", "The remaining notes are on the crystal's structure and ground state.", "Without spin–orbit coupling, the gap in r²SCAN+rVV10 of a compound of Pb, Bi or Po can be far wider than the real one, as it is in PbTe and Bi₂Te₃.", "With spin–orbit coupling a gap in r²SCAN+rVV10 is usually too narrow, so it needn't be nearer the real one than the gap without."], "structure": {"cell": {"a": 7.481, "b": 12.962, "c": 7.48, "beta": 109.49}, "sites": [["Pb", "4i", 0.2554, 0, 0.7465], ["Pb", "8j", 0.2458, 0.3364, 0.7469], ["Se", "2a", 0, 0, 0], ["Se", "4g", 0, 0.3307, 0], ["Se", "4h", 0, 0.1659, 0.5], ["S", "2d", 0, 0.5, 0.5]], "relaxed_in": "r²SCAN+rVV10", "starting_structure": "a calculated one from the Alexandria database"}, "values": {"mean_charges_e": {"Pb": 0.96, "Se": -0.95, "S": -1.05}, "mean_basin_volumes_Å3": {"Pb": 25.5, "Se": 32.0, "S": 28.9}}, "ground_state": {"method": "r²SCAN+rVV10", "program": "our DFT code", "energy_above_hull_meV_per_atom": 3, "magnetic_order": "none"}, "run_times": {"this_property": ["Our DFT code, r²SCAN+rVV10 single point with Bader charges (12 atoms, 5×5×5 k-mesh): 17 s on 16 vCPUs (Intel Xeon)."]}}